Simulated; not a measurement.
{"formula": "Ba2LaAlS5", "space_group": "Cmc2_1", "property": "refractive index and optical absorption", "method": {"name": "r²SCAN+rVV10 by independent particles, moved to HSE06's gap, without excitons, local fields, phonons or spin–orbit coupling", "program": "dft", "known_error": "In our tests on 54 crystals with direct gaps over 1.2 eV, it missed the refractive index measured below the gap by 3% on average, while Abbe numbers were about a quarter too high, and absorption near the edge was often only half the measured."}, "notes": ["r²SCAN+rVV10 misplaces the f levels of La, so the transitions from or to them are unreliable.", "The onsets share the error of HSE06's gap. In our tests on 150 semiconductors to which it gave 1 to 4 eV, HSE06 missed the measured gap by 0.3 eV on average, and was up to about 1 eV too narrow in ionic ones.", "Coordinates of k are in the reciprocal axes of the conventional cell.", "The remaining notes are on the crystal's structure and ground state.", "The gap in r²SCAN+rVV10 is typically 20 to 30% too narrow, by our tests."], "values": {"refractive_index_at_long_wavelengths": 2.22, "electronic_permittivity": 4.95, "refractive_index_at_589_nm": 2.32, "refractive_index_at_589_nm_by_polarisation": {"along a": 2.35, "along b": 2.31, "along c": 2.3}, "birefringence_at_long_wavelengths": 0.044, "birefringence_at_589_nm": 0.05, "abbe_number": 17, "onset_of_direct_absorption_at_1_per_μm_eV": 3.3, "onset_above_band_gap_eV": 0.33, "onset_of_direct_absorption_at_10_per_μm_eV": 4.35, "direct_absorption_at_589_nm_per_μm": 0, "efficiency_of_an_ideal_solar_cell_0.5_μm_thick_by_direct_absorption_percent": 2.1}, "structure": {"cell": {"a": 4.134, "b": 18.128, "c": 13.079}, "sites": [["Ba", "4a", 0, 0.1143, 0], ["Ba", "4a", 0, 0.1282, 0.3484], ["La", "4a", 0, 0.1989, 0.6514], ["Al", "4a", 0, 0.4487, 0.2668], ["S", "4a", 0, 0.0317, 0.6791], ["S", "4a", 0, 0.2954, 0.0054], ["S", "4a", 0, 0.3263, 0.3079], ["S", "4a", 0, 0.35, 0.6723], ["S", "4a", 0, 0.4938, 0.9145]], "relaxed_in": "r²SCAN+rVV10", "starting_structure": "a calculated one from the Alexandria database"}, "ground_state": {"method": "r²SCAN+rVV10", "program": "dft", "energy_above_hull_meV_per_atom": 45, "magnetic_order": "none"}, "notes_on_the_results": {"notes": ["Every transition is moved up by 0.57 eV, which makes the least direct gap 3.15 eV, as in HSE06. The band gap in HSE06 is 2.97 eV, and without phonons nothing is absorbed between the two.", "The transition across r²SCAN+rVV10's least direct gap, at the zone-boundary point k = (0, 1, 0), is weak: its Kane energy 2|p|²/m is 0.28 eV, as a mean over polarisations (0.85 along a, 0.00 along b and 0.00 along c). The first transition at that point whose mean Kane energy is 1 eV or more lies 0.66 eV higher.", "Some polarisation reaches 1 per μm at 3.24 eV, and at 3.48 eV all of them do, a spread of 0.24 eV. By axis, it is first reached at 3.35 eV along a, 3.24 eV along b and 3.48 eV along c.", "Up to 10 eV, the mean ε₂, smoothed, has a peak of 9.0 at 7.2 eV.", "Sunlight (AM1.5G) offers 2.0 mA/cm² above the band gap of 2.97 eV, of which a film 500 nm thick on a mirror, with no reflection at its front, absorbs 0.9 by direct transitions. With only the radiative loss of a perfect absorber with that gap, a film's efficiency would be 2.1%."]}, "run_times": {"this_property": ["HSE06 single point with band energies (18 atoms, 20 k-points, bands at 3 k-points): 40 s on 16 vCPUs (AMD EPYC).", "r²SCAN+rVV10 single point with independent-particle optics, 2 runs (18 atoms, 40 k-points): 82 s (1 k-point for the optics, 82 empty bands) and 12 min (132 empty bands) on 4 vCPUs (AMD EPYC).", "Together these used 63 vCPU-minutes."]}}